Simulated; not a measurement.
{"formula": "C14H15NO", "space_group": "P-1", "property": "relaxed structure and formation energy", "method": {"name": "r²SCAN+rVV10", "program": "dft", "known_error": "On molecular and organic crystals with hydrogen in our tests, none with a Hubbard U, it put 14 formation energies 0.1 eV per atom below their measured enthalpies, and made volumes 5% too small, on average. Its competing phases and elements may have used any of our builds. Put on one zero, their energies agreed within 0.13 meV per atom in nine of ten, but about one magnetic run in fifty ended in another state."}, "notes": ["The hull is built from a list of measured and predicted phases of these elements, in the same method. Most of those were relaxed by a learned potential and then loosely by DFT, which in a few left the potential's cell as it was.", "The formation energy leaves out zero-point energy, which matters with so much hydrogen.", "The cohesive energy is relative to free atoms, and not to free molecules.", "An organic compound can lie far above the hull and still keep, since its bonds change only over high barriers.", "The groups are judged by their atoms' distances, and leave out bonds to metals.", "A label such as C1 counts that element's sites, in the structure's order.", "The formation energy is relative to graphite, H₂ molecules, O₂ molecules and N₂ molecules.", "Our list of phases has no other structure of this formula, so none was compared.", "In a crystal of molecules, the gap in r²SCAN+rVV10 was typically 35 to 45% narrower than by G₀W₀ in our tests."], "structure": {"cell": {"a": 6.36, "b": 8.991, "c": 9.606, "alpha": 96.25, "beta": 92.09, "gamma": 102.97}, "sites": [["C", "2i", 0.0004, 0.2192, 0.2499], ["C", "2i", 0.0023, 0.6341, 0.6878], ["C", "2i", 0.1901, 0.474, 0.3512], ["C", "2i", 0.1966, 0.1793, 0.2242], ["C", "2i", 0.1989, 0.0216, 0.1535], ["C", "2i", 0.2207, 0.4193, 0.9412], ["C", "2i", 0.2399, 0.1892, 0.6123], ["C", "2i", 0.2745, 0.3088, 0.8311], ["C", "2i", 0.3859, 0.4343, 0.3277], ["C", "2i", 0.3885, 0.2885, 0.2636], ["C", "2i", 0.3968, 0.1419, 0.6822], ["C", "2i", 0.4176, 0.2175, 0.8219], ["C", "2i", 0.4104, 0.8308, 0.097], ["C", "2i", 0.4449, 0.9582, 0.3313], ["H", "2i", 0.0509, 0.3872, 0.9646], ["H", "2i", 0.0562, 0.938, 0.182], ["H", "2i", 0.1505, 0.8657, 0.7784], ["H", "2i", 0.1544, 0.6028, 0.668], ["H", "2i", 0.1813, 0.0216, 0.0393], ["H", "2i", 0.1865, 0.5879, 0.3999], ["H", "2i", 0.1659, 0.1672, 0.5071], ["H", "2i", 0.2498, 0.5347, 0.9084], ["H", "2i", 0.256, 0.744, 0.0941], ["H", "2i", 0.3184, 0.4239, 0.0377], ["H", "2i", 0.2975, 0.9007, 0.3796], ["H", "2i", 0.4439, 0.8528, -0.0106], ["H", "2i", 0.4596, 0.7431, 0.7562], ["H", "2i", 0.4935, 0.9294, 0.6081], ["H", "2i", 0.4638, 0.483, 0.6398], ["O", "2i", 0.1631, 0.2917, 0.7023], ["N", "2i", 0.3983, 0.9751, 0.1828]], "relaxed_in": "r²SCAN+rVV10", "before_relaxation": {"source": "a measured one from the Crystallography Open Database", "space_group": "P-1", "cell": {"a": 6.44, "b": 9.087, "c": 9.847, "alpha": 96.34, "beta": 93.28, "gamma": 102.2}, "sites": [["C", "2i", 0.0005, 0.2106, 0.2527], ["C", "2i", 0.0049, 0.6451, 0.6863], ["C", "2i", 0.1814, 0.4636, 0.3487], ["C", "2i", 0.1945, 0.174, 0.2242], ["C", "2i", 0.1995, 0.0181, 0.154], ["C", "2i", 0.2121, 0.4145, 0.9339], ["C", "2i", 0.247, 0.1945, 0.6111], ["C", "2i", 0.2724, 0.3075, 0.8263], ["C", "2i", 0.3752, 0.4279, 0.3222], ["C", "2i", 0.3813, 0.2844, 0.2597], ["C", "2i", 0.399, 0.1459, 0.6819], ["C", "2i", 0.4146, 0.2174, 0.8192], ["C", "2i", 0.4164, 0.8324, 0.0983], ["C", "2i", 0.4431, 0.9537, 0.3293], ["H", "2i", 0.0608, 0.3884, 0.94], ["H", "2i", 0.084, 0.9441, 0.1829], ["H", "2i", 0.1258, 0.862, 0.7693], ["H", "2i", 0.1352, 0.6213, 0.669], ["H", "2i", 0.1755, 0.017, 0.0557], ["H", "2i", 0.1767, 0.5599, 0.3899], ["H", "2i", 0.2036, 0.1655, 0.5185], ["H", "2i", 0.2523, 0.516, 0.9109], ["H", "2i", 0.2828, 0.7576, 0.0885], ["H", "2i", 0.2841, 0.4083, 0.0205], ["H", "2i", 0.3149, 0.9044, 0.3676], ["H", "2i", 0.4598, 0.8523, 0.0082], ["H", "2i", 0.4881, 0.7383, 0.7587], ["H", "2i", 0.4963, 0.95, 0.6153], ["H", "2i", 0.4988, 0.4998, 0.6537], ["O", "2i", 0.1658, 0.2943, 0.6978], ["N", "2i", 0.4001, 0.9737, 0.1839]]}}, "values": {"formation_energy_eV_per_atom": -0.057, "energy_above_hull_meV_per_atom": 199, "cohesive_energy_eV_per_atom": 4.92, "band_gap_eV": 3.66, "gap_is_direct": false, "least_direct_gap_eV": 3.7, "density_g_per_cm3": 1.33, "volume_Å3_per_atom": 8.57, "magnetic_order": "none", "covalent_groups_of_non_metals_per_formula_unit": {"C14H15NO": 1}, "dimensions_of_bonding": 0, "is_polar": false, "nearest_neighbours_Å": {"C–H": 1.08, "C–C": 1.35, "C–O": 1.38, "C–N": 1.45}, "neighbours": {"C1, C2, C3, C9 and C10": "1 H at 1.08 to 1.09 Å and 2 C at 1.39 to 1.40 Å (C–C–C 119 to 121°)", "C4, C11 and C12": "3 C at 1.35 to 1.51 Å", "C5, C13 and C14": "2 H at 1.09 to 1.11 Å (106 to 108° apart), 1 N at 1.45 to 1.48 Å and 1 C at 1.49 to 1.51 Å (N–C–C 101 to 113°)", "C6": "3 H at 1.09 Å and 1 C at 1.47 Å", "C7": "1 H at 1.08 Å, 1 C at 1.35 Å and 1 O at 1.38 Å (C–C–O 109°)", "C8": "2 C at 1.36 and 1.47 Å and 1 O at 1.38 Å", "H1, H2, H3, H4, H5, H6, H7, H8, H9, H10, H11, H12, H13, H14 and H15": "1 C at 1.08 to 1.11 Å", "O": "2 C at 1.38 Å (108° apart)", "N": "3 C (1 at 1.45 and 2 at 1.48 Å)"}, "lowest_mixture_of_other_formulas": [{"formula": "CH4", "space_group": "I-43m", "share_of_atoms": 0.403, "formation_energy_eV_per_atom": -0.258, "structure_is_from": "the Materials Project"}, {"formula": "C", "share_of_atoms": 0.371}, {"formula": "NH3·H2O", "space_group": "Pbca", "share_of_atoms": 0.226, "formation_energy_eV_per_atom": -0.675}], "energy_above_that_mixture_meV_per_atom": 199}, "measured": ["Measured at 100 K: a = 6.440 Å, b = 9.087 Å, c = 9.847 Å, α = 96.34°, β = 93.28° and γ = 102.20° (Yu et al., Chemical Communications, 2022; COD 7129448). The relaxed volume is 4.8% smaller. In the measured cell, the relaxed fractional coordinates put every atom but H within 0.11 Å of its measured place, and every H within 0.28 Å. A measured place of H is often rough, above all where it was found with X-rays, which hardly see H and put it too near the atom that it is bonded to."], "notes_on_the_results": {"notes": ["DFT reaches this structure both by itself and after a learned potential has taken the relaxation's first steps. No distortion of lower symmetry was looked for, except any that an order of spins or orbitals brings, so the crystal may be unstable against one.", "The strongest bonds, judged by their lengths, form separate C₁₄H₁₅ON groups, and the shortest contact between those is H–H at 2.06 Å. Between atoms other than H it is C–C at 3.26 Å.", "No moments survive from a start with parallel spins.", "The band gap is indirect, from the zone-boundary point k = (0, 0.5, 0) to Γ. The least direct gap lies at a point near k = (0, 0.17, 0). Here k is in the reciprocal axes of the conventional cell."]}, "run_times": {"relaxation_and_ground_state": ["The learned potential PET-MAD, first guess at the structure, which DFT may not use (62 atoms): 46 s on 4 vCPUs (AMD EPYC).", "r²SCAN+rVV10 single point, 2 runs (62 atoms, spin-polarised): 13 s (16 k-points) and 13 s (20 k-points) on 16 vCPUs (AMD EPYC).", "r²SCAN+rVV10 relaxation, 4 runs (62 atoms): from 11 s (24 k-points, 2 steps) to 30 s (80 k-points, 2 steps) on 16 vCPUs (AMD EPYC), summing to 90 s.", "r²SCAN+rVV10 single point with band energies, 2 runs (62 atoms, 24 k-points): 23 s (bands at 67 k-points) and 24 s (bands at 84 k-points) on 16 vCPUs (AMD EPYC).", "Together these used 47 vCPU-minutes."]}}